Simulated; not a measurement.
{"formula": "MgPtAuIn", "space_group": "F-43m", "property": "Bader charges", "method": {"name": "r²SCAN, with Bader's analysis of the density", "program": "our DFT code", "known_error": "In our tests on over 100 crystals, our DFT code's and VASP's mean charges of an element differed by 0.01 e in the median, and by about 0.3 e at most, in perchlorates, where our DFT code's match a calculation with all the electrons."}, "notes": ["A Bader charge is not an oxidation state: in a salt it's usually smaller, and in an alloy it also counts how the atoms share the space.", "Our own script averages the atoms' charges, and gives any maximum of the density on a bond between two like atoms of a non-metal or metalloid to those atoms.", "Electrons between the atoms, as in an electride, count as an atom's unless the density has a maximum there.", "The values leave out spin–orbit coupling."], "values": {"mean_charges_e": {"Mg": 1.64, "Pt": -1.39, "Au": -1.01, "In": 0.76}, "mean_basin_volumes_Å3": {"Mg": 5.5, "Pt": 25.2, "Au": 23.6, "In": 15.8}}, "structure": {"cell": {"a": 6.547}, "sites": [["Mg", "4a", 0, 0, 0], ["Pt", "4c", 0.25, 0.25, 0.25], ["Au", "4d", 0.75, 0.75, 0.75], ["In", "4b", 0.5, 0.5, 0.5]], "relaxed_in": "r²SCAN", "starting_structure": "a calculated one from the Alexandria database"}, "ground_state": {"method": "r²SCAN", "program": "our DFT code", "energy_above_hull_meV_per_atom": 75, "magnetic_order": "none"}, "run_times": {"this_property": ["Our DFT code, r²SCAN single point with Bader charges (4 atoms, 14×14×14 k-mesh): 11 s on 4 vCPUs (AMD EPYC)."]}}